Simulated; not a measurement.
{"formula": "ScCu4Ga2", "space_group": "R-3m", "property": "relaxed structure and formation energy", "method": {"name": "r²SCAN", "program": "dft", "known_error": "On alloys and other crystals with few anions or none in our tests, it missed measured formation enthalpies by 0.05 eV per atom and volumes by 1.5% on average. Its competing phases and elements may have used any of our builds. Put on one zero, their energies agreed within 0.13 meV per atom in nine of ten, but about one magnetic run in fifty ended in another state."}, "notes": ["A learned potential took the relaxation's first steps, and DFT finished it. No distortion of lower symmetry was looked for, except any that an order of spins or orbitals brings, so the crystal may be unstable against one.", "The hull is built from a list of measured and predicted phases of these elements, in the same method. Most of those were relaxed by a learned potential and then loosely by DFT, which in a few left the potential's cell as it was.", "In our tests the cohesive energies of 22 transition metals missed by 0.4 eV per atom on average, and a compound carries its elements' errors in proportion.", "The states at the Fermi level are averaged over about 0.1 eV.", "A label such as Cu1 counts that element's sites, in the structure's order.", "The formation energy is relative to hcp Sc (ferromagnetic in r²SCAN, unlike the real metal; the moments lower that metal by about 40 meV per Sc atom), fcc Cu and α-Ga.", "Our list of phases has no other structure of this formula, so none was compared."], "values": {"formation_energy_eV_per_atom": -0.229, "energy_above_hull_meV_per_atom": 74, "cohesive_energy_eV_per_atom": 3.84, "band_gap_eV": 0.0, "states_at_fermi_level_per_eV_per_atom": 0.52, "unenhanced_sommerfeld_coefficient_mJ_per_K2_per_mol_of_atoms": 1.21, "density_g_per_cm3": 7.23, "volume_Å3_per_atom": 14.4, "magnetic_order": "none", "dimensions_of_bonding": 3, "is_polar": false, "nearest_neighbours_Å": {"Cu–Ga": 2.43, "Cu–Cu": 2.47, "Sc–Ga": 2.85}, "neighbours": {"Sc": "6 Ga at 2.85 Å and 8 Cu (2 at 2.93 and 6 at 3.22 Å)", "Cu1": "6 Cu (3 at 2.47 and 3 at 2.62 Å), 4 Ga (1 at 2.47 and 3 at 2.70 Å) and 1 Sc at 2.93 Å", "Cu2": "3 Ga at 2.43 Å, 4 Cu (3 at 2.47 and 1 at 2.60 Å) and 3 Sc at 3.22 Å [3 more Cu at 3.01 Å]", "Ga": "7 Cu (3 at 2.43, 1 at 2.47 and 3 at 2.70 Å) and 3 Sc at 2.85 Å"}, "shortest_distances_of_other_pairs_Å": {"Ga–Ga": 3.98}, "lowest_mixture_of_other_formulas": [{"formula": "Cu5Ga", "space_group": "P-62m", "share_of_atoms": 0.476, "formation_energy_eV_per_atom": -0.075, "structure_is_by_analogy": true}, {"formula": "Sc2CuGa3", "space_group": "P3m1", "share_of_atoms": 0.286, "formation_energy_eV_per_atom": -0.629, "structure_is_by_analogy": true}, {"formula": "Sc3Cu8Ga4", "space_group": "Fm-3m", "share_of_atoms": 0.238, "formation_energy_eV_per_atom": -0.37, "structure_is_by_analogy": true}], "energy_above_that_mixture_meV_per_atom": 74}, "structure": {"cell": {"a": 4.079, "c": 20.987}, "sites": [["Sc", "3a", 0, 0, 0], ["Cu", "6c", 0, 0, 0.1395], ["Cu", "6c", 0, 0, 0.438], ["Ga", "6c", 0, 0, 0.257]], "relaxed_in": "r²SCAN", "before_relaxation": {"source": "a calculated one from the Alexandria database", "space_group": "R-3m", "cell": {"a": 4.153, "c": 20.758}, "sites": [["Sc", "3a", 0, 0, 0], ["Cu", "6c", 0, 0, 0.1388], ["Cu", "6c", 0, 0, 0.4349], ["Ga", "6c", 0, 0, 0.2593]]}}, "notes_on_the_results": {"notes": ["No lower state came from starting with parallel or opposed spins."]}, "run_times": {"relaxation_and_ground_state": ["The learned potential PET-MAD, first guess at the structure, which DFT may not use (7 atoms): 10 s on 4 vCPUs (AMD EPYC).", "r²SCAN single point, 7 runs: from 6 s (7 atoms, 392 k-points, light settings) to 19 s (14 atoms, 196 k-points, spin-polarised, light settings) on 4 vCPUs (AMD EPYC), summing to 82 s.", "r²SCAN single point, 2 runs (14 atoms, 196 k-points, spin-polarised, light settings): 12 to 14 s each on 16 vCPUs (AMD EPYC).", "r²SCAN relaxation (7 atoms, 400 k-points, 5 steps): 20 s on 4 vCPUs (AMD EPYC).", "r²SCAN relaxation (7 atoms, 864 k-points, 4 steps): 8 s on 16 vCPUs (AMD EPYC).", "r²SCAN single point with band energies (7 atoms, 500 k-points, bands at 213 k-points): 16 s on 4 vCPUs (AMD EPYC).", "Together these used 18 vCPU-minutes."]}}